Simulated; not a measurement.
{"molecule": "NiCl2(NH3)", "what": "The cross section and rate for the ionisation of amminedichloronickel by electrons, with its polarisability, in the gas", "formula": "H3Cl2NNi", "ligands": {"NH3": "ammine"}, "about": "Each species is calculated as one molecule in vacuum, in its lowest form found. Molecules are chosen to fill series, and some have never been made.", "series": ["The ions of MCl2(NH3), in the gas", "The ions of NiCl2L (L neutral), in the gas"], "method": {"structure": "The lowest form found of the neutral, a triplet, from starts that the learned potential OrbMol-v2 proposed. It was relaxed in ωB97X-D3(BJ), in PySCF.", "cross_section": "The binary-encounter-Bethe (BEB) model of Kim and Rudd (Phys. Rev. A 50, 3954), a formula with no fitted constant, on the binding and kinetic energies of Hartree–Fock orbitals from PySCF 2.15.1. Those are in def2-TZVP. The level with the largest share (80%) of the orbital that ωB97X-D3(BJ)'s ion lacks is moved to ωB97M-V's vertical ionisation energy, as is any that lies above that, and the others keep Hartree–Fock's energies, which are often too deep. The rates depend strongly on those levels, so they're rougher than the peak. It's the total over all the ions that a collision gives, but leaves out excitation followed by autoionisation. Orbitals of like energies are listed together. Atoms beyond Ne have that basis uncontracted, and SBKJC core potentials, after Huo and Kim (Chem. Phys. Lett. 319, 576). Ionisation from those cores is left out.", "on_G₀W₀'s_levels": "The same sum, on ωB97X-D3(BJ)'s orbitals in that basis, with their binding energies from PySCF's G₀W₀ (density-fitted, by analytic continuation), and with no level moved. Each estimates a band of the photoelectron spectrum, without spin–orbit coupling, though beyond about 20 eV a real band often breaks up into satellites. Levels that DFT puts deeper than 40 eV only keep DFT's energies, and are marked so. A level's make-up is Löwdin's, in the free atoms' orbitals. Each spin has levels of its own, which only roughly stand for the ion's multiplets.", "dipole_and_polarisability": "ωB97M-V without its VV10 term, in PySCF, with all electrons in x2c-TZVPPall and diffuse functions. The polarisability is the electronic part alone, from the dipole in small static fields."}, "checks_against_measurements": ["On 1 measured peak cross section of a transition metal's compound, BEB on Hartree–Fock's levels is off by 0.30 Å² (2.0%), but that is too few to judge. BEB on G₀W₀'s levels is off by 9.7%.", "The rates, and the cross sections away from the peak, aren't checked.", "On 23 measured first photoelectron bands of transition metals' compounds (mostly closed shells), G₀W₀ is off by a mean of 0.25 eV (2.6%) and at most 0.7 eV, which passes the limit of 5% that was set beforehand. Their deeper levels aren't checked.", "On 16 measured polarisabilities (of hydrides, halides, three metallocenes and OsO4), ωB97M-V is off by a mean of 0.31 Å³ (3.6%), which passes the limit of 6% that was set beforehand, as do its trends. It had no case like this one, so this counts as unchecked."], "doubts": ["Some of these results are doubtful; see the notes after them."], "vertical_ionisation_energy_eV": {"ωB97M-V": 10.23, "PBE0-D3(BJ)": 9.83, "r²SCAN-D4": 9.35, "B2GP-PLYP-D3(BJ)": 10.46, "CCSD(T)": 10.21}, "Hartree–Fock_orbitals_[binding_eV,kinetic_eV,electrons]": [[11.3, 35.1, 1, "moved to the ionisation energy"], [11.5, 30.0, 2], [11.5, 36.5, 1], [11.8, 23.2, 4], [12.5, 26.4, 2], [12.6, 35.5, 1], [12.9, 43.2, 1], [15.8, 48.8, 2], [17.4, 228.9, 1], [18.1, 208.2, 2], [19.2, 137.5, 1], [19.4, 106.1, 1], [19.8, 46.3, 1], [20.0, 56.5, 1], [20.0, 231.4, 1], [20.3, 146.4, 1], [20.6, 170.6, 1], [21.7, 238.3, 2], [28.1, 15.9, 3], [28.4, 21.1, 1], [33.7, 49.5, 2], [87.0, 125.7, 3], [94.1, 127.6, 3], [133.6, 66.2, 1], [139.6, 66.9, 1], [425.4, 601.8, 2]], "BEB_cross_section_Å²": {"12 eV": 0.224, "15 eV": 1.83, "20 eV": 4.39, "30 eV": 7.97, "50 eV": 11.0, "70 eV": 11.8, "100 eV": 11.6, "200 eV": 9.46, "500 eV": 5.81, "1000 eV": 3.61}, "its_peak": {"eV": 76, "Å²": 11.8}, "BEB_rate_coefficient_for_Maxwellian_electrons_m³_per_s": {"kT = 2 eV": {"value": 2.4e-16, "with_the_methods'_highest_and_lowest_ionisation_energies": [2.4e-16, 2.8e-16]}, "kT = 3 eV": {"value": 2.2e-15, "with_the_methods'_highest_and_lowest_ionisation_energies": [2.2e-15, 2.4e-15]}, "kT = 5 eV": {"value": 1.5e-14, "with_the_methods'_highest_and_lowest_ionisation_energies": [1.5e-14, 1.6e-14]}, "kT = 10 eV": {"value": 8.1e-14, "with_the_methods'_highest_and_lowest_ionisation_energies": [8e-14, 8.3e-14]}}, "on_G₀W₀'s_levels": {"G₀W₀_levels_[binding_eV,kinetic_eV,electrons,make-up]": [[10.4, 67.2, 2, "77% Cl 3p"], [10.7, 51.5, 1, "91% Cl 3p"], [10.8, 41.6, 1, "95% Cl 3p"], [11.0, 25.8, 1, "97% Cl 3p"], [11.2, 30.0, 1, "93% Cl 3p"], [11.2, 35.1, 1, "89% Cl 3p"], [11.3, 24.0, 1, "98% Cl 3p"], [11.4, 127.1, 1, "47% Ni 3d, 39% Cl 3p"], [11.6, 31.7, 1, "94% Cl 3p"], [11.7, 44.5, 1, "78% Cl 3p"], [11.9, 28.5, 1, "96% Cl 3p"], [11.9, 234.0, 1, "97% Ni 3d"], [13.1, 175.3, 2, "68% Ni 3d"], [13.3, 128.9, 1, "50% Ni 3d, 24% N 2p"], [13.3, 241.5, 1, "98% Ni 3d"], [14.0, 212.8, 1, "88% Ni 3d"], [14.6, 62.2, 1, "54% N 2p"], [14.8, 126.2, 1, "47% Ni 3d, 24% Cl 3p"], [14.8, 233.1, 1, "95% Ni 3d"], [15.6, 174.8, 1, "69% Ni 3d, 24% N 2p"], [18.9, 39.1, 4, "66% N 2p, 30% H 1s"], [23.8, 15.8, 3, "95% Cl 3s"], [24.1, 17.4, 1, "88% Cl 3s"], [30.0, 50.4, 2, "62% N 2s, 34% H 1s"], [75.2, 125.4, 3, "100% Ni 3p", "DFT's"], [78.1, 126.6, 3, "100% Ni 3p", "DFT's"], [116.3, 66.0, 1, "99% Ni 3s", "DFT's"], [119.0, 66.4, 1, "99% Ni 3s", "DFT's"], [394.3, 601.4, 2, "100% N 1s", "DFT's"]], "BEB_cross_section_Å²": {"12 eV": 0.447, "15 eV": 2.16, "20 eV": 4.86, "30 eV": 8.76, "50 eV": 12.2, "70 eV": 13.0, "100 eV": 13.0, "200 eV": 10.8, "500 eV": 6.74, "1000 eV": 4.21}, "its_peak": {"eV": 81, "Å²": 13.1}, "BEB_rate_coefficient_for_Maxwellian_electrons_m³_per_s": {"kT = 2 eV": 3e-16, "kT = 3 eV": 2.6e-15, "kT = 5 eV": 1.7e-14, "kT = 10 eV": 9e-14}, "agreement": "Its first level, at 10.30 eV, is 1% above ωB97M-V's vertical ionisation energy without its spin–orbit shift. Its peak is 11% above that on Hartree–Fock's levels, and its rate at kT = 3 eV is 19% above theirs."}, "in_ωB97M-V": {"dipole_moment_D": 5.25, "mean_polarisability_Å³": 10.1}, "atoms_in_ωB97X-D3(BJ)_Å": "Ni 0.000 0.000 0.000; Cl -0.612 -1.997 0.446; Cl -0.094 2.122 -0.225; N 1.857 -0.363 -0.765; H 2.483 -0.701 -0.041; H 1.806 -1.079 -1.482; H 2.244 0.487 -1.164", "notes_on_the_results": {"doubts": ["In B2GP-PLYP-D3(BJ), NiCl2(NH3)⁺ at the neutral's structure slid away from the electronic state that it started in."]}, "run_times": ["ωB97X-D3(BJ) relaxations of a neutral species, with its vibrations, and its single points in four functionals and with spin–orbit coupling, and its ions at that structure, its Hartree–Fock orbitals and its dipole in small fields, in PySCF (7 atoms): 1,447 s on 4 vCPUs (AMD EPYC).", "ωB97X-D3(BJ) single points of a neutral and its cation, with the neutral's Hartree–Fock orbitals and G0W0 levels, in PySCF (7 atoms): 115 s on 4 vCPUs (Intel Xeon)."]}